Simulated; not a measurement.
{"formula": "Sr2MnMoO6", "space_group": "I4/m", "property": "a calculation that gave no result", "of": {"calculation": "spin-polarised G₀W₀", "settings": {"start": "r²SCAN+U"}}, "method": {"name": "spin-polarised G₀W₀, for the crystal as relaxed in r²SCAN+U (U = 1.7 eV on Mn and 2.7 eV on Mo)", "program": "VASP 6.6.1"}, "notes": ["The remaining notes are on the crystal's structure and ground state.", "The gap in r²SCAN+U may be too narrow, but a U on Mo or W can also open a gap in a crystal that is really a metal.", "r²SCAN+U can choose the wrong magnetic order, or give one to a crystal that really has none."], "caution": "The crystal's structure or ground state is in some doubt; see the notes after the results.", "structure": {"cell": {"a": 5.489, "c": 8.206}, "sites": [["Sr", "4d", 0, 0.5, 0.25], ["Mn", "2a", 0, 0, 0], ["Mo", "2b", 0, 0, 0.5], ["O", "4e", 0, 0, 0.2695], ["O", "8h", 0.2008, 0.2904, 0]], "relaxed_in": "r²SCAN+U (U = 1.7 eV on Mn and 2.7 eV on Mo)", "starting_structure": "a calculated one from the Materials Project"}, "ground_state": {"method": "r²SCAN+U", "program": "our DFT code", "energy_above_hull_meV_per_atom": 21, "magnetic_order": "antiferromagnetic"}, "notes_on_the_results": {"notes": ["In VASP the d electrons didn't stay in the orbitals that they fill in the ground state.", "The remaining notes are on the crystal's structure and ground state.", "Started from a learned potential's guess instead, DFT relaxes the crystal into another form, with space group I4/m and 12.82 Å³ per atom, which is 17 meV per atom lower.", "The crystal lies 21 meV per atom above another structure of this formula, a measured one (COD 1532956) in space group P2_1/c."]}, "run_times": {"this_calculation": ["VASP, G₀W₀@r²SCAN+U quasiparticle energies with their ground state, 4 runs (100 eV screening cutoff, spin-polarised): from 2.8 min (10 atoms, 4 k-points, 320 bands) to 8.5 min (20 atoms, 4 k-points, 640 bands) on 16 vCPUs, summing to 20 min."]}}